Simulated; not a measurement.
{"formula": "Ni3Ru2Pt4", "space_group": "C2/m", "property": "relaxed structure and formation energy", "method": {"name": "r²SCAN", "program": "dft", "known_error": "On magnetic metals in our tests, it missed measured formation enthalpies by 0.08 eV per atom and volumes by 2% on average. Its competing phases and elements may have used any of our builds. Put on one zero, their energies agreed within 0.13 meV per atom in nine of ten, but about one magnetic run in fifty ended in another state."}, "notes": ["A learned potential took the relaxation's first steps, and DFT finished it. No distortion of lower symmetry was looked for, except any that an order of spins or orbitals brings, so the crystal may be unstable against one.", "The values with spin–orbit coupling rest on a further run, with no atom moved and the spins started along c. All the others leave it out.", "The hull is built from a list of measured and predicted phases of these elements, in the same method. Most of those were relaxed by a learned potential and then loosely by DFT, which in a few left the potential's cell as it was.", "In our tests the cohesive energies of 22 transition metals missed by 0.4 eV per atom on average, and a compound carries its elements' errors in proportion.", "The states at the Fermi level are averaged over about 0.1 eV.", "A label such as Ni1 counts that element's sites, in the structure's order.", "The formation energy is relative to ferromagnetic fcc Ni, hcp Ru and fcc Pt.", "Our list of phases has no other structure of this formula, so none was compared.", "The magnetic orders were compared without spin–orbit coupling, which is strong on Ru, and can change which is lowest.", "r²SCAN can give a metal moments that are too large, or that the real one lacks, and can choose the wrong order."], "caution": "Some of these results are doubtful; see the notes after them.", "structure": {"cell": {"a": 8.478, "b": 3.795, "c": 7.986, "beta": 109.15}, "sites": [["Ni", "2a", 0, 0, 0], ["Ni", "4i", 0.3322, 0, 0.4476], ["Ru", "4i", 0.3277, 0, 0.7673], ["Pt", "4i", 0.0076, 0, 0.3352], ["Pt", "4i", 0.3342, 0, 0.1112]], "relaxed_in": "r²SCAN", "before_relaxation": {"source": "a calculated one from the Alexandria database", "space_group": "C2/m", "cell": {"a": 8.572, "b": 3.805, "c": 8.048, "beta": 109.46}, "sites": [["Ni", "2a", 0, 0, 0], ["Ni", "4i", 0.3324, 0, 0.448], ["Ru", "4i", 0.3281, 0, 0.77], ["Pt", "4i", 0.0084, 0, 0.3369], ["Pt", "4i", 0.3351, 0, 0.1121]]}}, "values": {"formation_energy_eV_per_atom": 0.002, "energy_above_hull_meV_per_atom": 102, "cohesive_energy_eV_per_atom": 5.47, "band_gap_eV": 0.0, "states_at_fermi_level_per_eV_per_atom": 1.11, "unenhanced_sommerfeld_coefficient_mJ_per_K2_per_mol_of_atoms": 2.61, "density_g_per_cm3": 15.85, "volume_Å3_per_atom": 13.48, "magnetic_order": "ferromagnetic", "kind_of_order_is_decided_in_this_method": false, "net_moment_μB_per_formula_unit": 4.69, "formation_energy_with_spin_orbit_eV_per_atom": 0.001, "band_gap_with_spin_orbit_eV": 0.0, "states_at_fermi_level_with_spin_orbit_per_eV_per_atom": 1.12, "dimensions_of_bonding": 3, "is_polar": false, "nearest_neighbours_Å": {"Ni–Ru": 2.57, "Ni–Pt": 2.6, "Pt–Pt": 2.67}, "neighbours": {"Ni1": "8 Pt (2 at 2.66 and 6 at 2.68 Å) and 4 Ru at 2.72 Å [cuboctahedron]", "Ni2": "3 Ru (1 at 2.57 and 2 at 2.62 Å), 6 Pt at 2.60 to 2.74 Å and 3 Ni (2 at 2.65 and 1 at 2.69 Å) [cuboctahedron]", "Ru": "5 Ni (1 at 2.57, 2 at 2.62 and 2 at 2.72 Å) and 7 Pt at 2.64 to 2.73 Å [cuboctahedron]", "Pt1": "6 Ni at 2.60 to 2.74 Å, 3 Ru (2 at 2.64 and 1 at 2.69 Å) and 3 Pt (1 at 2.68 and 2 at 2.69 Å) [cuboctahedron]", "Pt2": "4 Pt (2 at 2.67 and 2 at 2.69 Å), 4 Ni (3 at 2.68 and 1 at 2.69 Å) and 4 Ru (2 at 2.70, 1 at 2.71 and 1 at 2.73 Å) [cuboctahedron]"}, "shortest_distances_of_other_pairs_Å": {"Ru–Ru": 3.79}, "lowest_mixture_of_other_formulas": [{"formula": "NiPt", "space_group": "P4/mmm", "share_of_atoms": 0.444, "formation_energy_eV_per_atom": -0.132, "structure_is_from": "the Materials Project"}, {"formula": "NiPt2", "space_group": "I4/mmm", "share_of_atoms": 0.333, "formation_energy_eV_per_atom": -0.125, "structure_is_from": "Alexandria"}, {"formula": "Ru", "share_of_atoms": 0.222}], "energy_above_that_mixture_meV_per_atom": 102}, "notes_on_the_results": {"notes": ["The magnetic order is undecided, since the lowest states are too close to rank with confidence."]}, "run_times": {"relaxation_and_ground_state": ["The learned potential PET-OMat, first guess at the structure, which DFT may not use (9 atoms): 8 s on 4 vCPUs (Intel Xeon).", "r²SCAN single point, 2 runs (9 atoms): 15 s (288 k-points, light settings) and 17 s (72 k-points, spin-polarised) on 4 vCPUs (Intel Xeon).", "r²SCAN single point, 38 runs (spin-polarised): from 7 s (9 atoms, 288 k-points, light settings) to 5.5 min (36 atoms, 196 k-points) on 16 vCPUs, summing to 24 min.", "r²SCAN relaxation, 6 runs (spin-polarised): from 21 s (9 atoms, 800 k-points, 4 steps) to 3.4 min (36 atoms, 96 k-points, 5 steps) on 16 vCPUs, summing to 8.4 min.", "r²SCAN single point with band energies (9 atoms, 784 k-points, bands at 539 k-points, spin-polarised): 76 s on 16 vCPUs (Intel Xeon).", "r²SCAN single point with density of states (9 atoms, 180 k-points, 1,440-point k-mesh for the density of states, spin-polarised): 43 s on 16 vCPUs (Intel Xeon).", "r²SCAN+SOC single point with density of states (9 atoms, 180 k-points, 1,440-point k-mesh for the density of states): 1.7 min on 16 vCPUs (Intel Xeon).", "Together these used 9.7 vCPU-hours."]}}